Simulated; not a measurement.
{"formula": "MnNb3Se6", "space_group": "P6_322", "property": "orbital make-up of the electronic states", "method": {"name": "r²SCAN, with Löwdin's projections of the states", "program": "our DFT code", "known_error": "In our tests on 61 crystals, our DFT code and VASP agreed within 0.05 eV on a centre and 1 point on a share nine times in ten, but another choice of orbitals often changes a share by 10 to 60% of itself, and typically moves a centre by 0.1 eV, or by 0.3 for an early metal's d and 0.7 for a metal's p."}, "notes": ["Our DFT code projects the states on free atoms' orbitals, made orthogonal by Löwdin's method, and our own script averages over energy, so counts and shares are approximate.", "A shell's centre is the mean energy of the middle 80% of its filled states, over all its element's atoms, and its marks are the means around their 10% and 90% points. Its count includes its share of the bonds, so a formally empty shell has one too.", "Energies are from the Fermi level, and states are counted down to −12 eV, or −17 for Nb 4d and Se 4p. A shell may have gaps between its marks, so its centre is a mean and needn't be a level. Weight in a distant band can pull a mark far out, and the centre too.", "Densities of states are of both spins, and are converged to about 5%, except beside narrow peaks and in dips. Those at the Fermi level are averaged over about 0.1 eV, so beside a steep edge they take in its tail.", "The rest of the states lies in shells that aren't named, such as most elements' outer s, or in no orbital, as between the atoms. Most metals' empty p shells aren't projected on, so their neighbours' counts and shares take in part of that weight.", "These states are calculated without spin–orbit coupling, which would split Se 4p.", "The remaining notes are on the crystal's structure and ground state.", "Without a U, r²SCAN can turn an insulating sulfide or selenide with moments into a metal, as r²SCAN did GaV₄S₈ in our tests, though most such metals had no gap in HSE06 either.", "r²SCAN can give a metal moments that are too large, or that the real one lacks, and can choose the wrong order."], "values": {"filled_shells": {"Mn 3d": {"electrons_per_atom": 5.4, "centre_eV": -3.43, "lower_mark_eV": -5.0, "upper_mark_eV": -1.4}, "Nb 4d": {"electrons_per_atom": 4.2, "centre_eV": -2.69, "lower_mark_eV": null, "upper_mark_eV": -0.3}, "Se 4p": {"electrons_per_atom": 4.4, "centre_eV": -3.55, "lower_mark_eV": -5.5, "upper_mark_eV": -1.6}}, "states_at_the_fermi_level_per_eV_per_atom": 0.36, "mean_states_per_eV_per_atom_in_ranges_from_the_fermi_level": {"−1.5 to 0 eV": 0.46, "−0.3 to 0 eV": 0.57, "0 to 0.3 eV": 0.24, "0 to 1.5 eV": 0.15}, "shares_at_the_fermi_level_percent": {"Nb 4d": 74, "Se 4p": 17, "Mn 3d": 4, "the rest": 4}, "states_at_the_fermi_level_per_eV_per_atom_of_its_element": {"Mn 3d": 0.15, "Nb 4d": 0.89, "Se 4p": 0.1}}, "structure": {"cell": {"a": 6.076, "c": 13.158}, "sites": [["Mn", "2c", "1/3", "2/3", 0.25], ["Nb", "2a", 0, 0, 0], ["Nb", "4f", "1/3", "2/3", 0.0008], ["Se", "12i", 0.006, 0.3337, 0.8744]], "relaxed_in": "r²SCAN", "starting_structure": "a calculated one from the Materials Cloud three-dimensional crystals database, as copied in the data set Massive Atomic Diversity"}, "ground_state": {"method": "r²SCAN", "program": "our DFT code", "energy_above_hull_meV_per_atom": 0, "magnetic_order": "ferromagnetic"}, "notes_on_the_results": {"notes": ["Part of Nb 4d lies far down, among the s bands, which pull its lower mark down to −8.0 eV, so that isn't given as a value.", "Within 1.5 eV of the Fermi level the density of states, per eV and atom and averaged over about 0.1 eV, is highest (0.69) at the upper end of that range. Within 1.5 eV of the Fermi level it is lowest (0.004) at +0.90 eV."]}, "run_times": {"this_property": ["Our DFT code, r²SCAN single point with density of states, 2 runs (20 atoms, 845-point k-mesh for the density of states, spin-polarised): 5.1 min (147 k-points) and 7.3 min (400 k-points) on 16 vCPUs (AMD EPYC)."]}}